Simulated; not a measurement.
{"formula": "Rb2SnIBr5", "space_group": "I4mm", "property": "Mössbauer parameters", "of": {"nucleus": "119Sn"}, "method": {"name": "r²SCAN+rVV10", "program": "dft", "known_error": "In our tests its isomer shifts missed 27 measured ones by 0.12 mm/s on average, and its splittings were typically a quarter off, and too large for tin(II)."}, "notes": ["The parameters are for atoms at rest. Velocities are for the γ ray of 23.87 keV. The splitting has the sign of eQVzz, for the excited level's tabulated quadrupole moment Q of −132 mb (Stone, IAEA, INDC(NDS)-0833, 2021).", "The isomer shift is against CaSnO₃ or SnO₂, from the density at the nucleus by a straight line that is fitted to the measured shifts of 27 sites. How well it ranks similar crystals hasn't been tested.", "Spin–orbit coupling is left out, which can move the gradients at and beside Sn and I. In our tests it moved some heavy elements' by next to nothing, and Bi's in Bi₂Se₃ by over half.", "The remaining notes are on the crystal's structure and ground state.", "The gap of a halide in r²SCAN+rVV10 is typically 25 to 35% too narrow, by our tests.", "With spin–orbit coupling a gap in r²SCAN+rVV10 is usually too narrow, so it needn't be nearer the real one than the gap without."], "values": {"sites": {"Sn": {"isomer_shift_mm_per_s": 1.1, "quadrupole_splitting_mm_per_s": 0.07, "Vzz_1e21_V_per_m2": -0.81, "asymmetry": 0, "Vzz_axis": "along c (along its bonds to Br and I)"}}}, "structure": {"cell": {"a": 7.591, "c": 10.867}, "sites": [["Rb", "4b", 0, 0.5, 0], ["Sn", "2a", 0, 0, 0.2489], ["I", "2a", 0, 0, 0.5088], ["Br", "2a", 0, 0, 0.0078], ["Br", "8c", 0.2442, 0.2442, 0.2501]], "relaxed_in": "r²SCAN+rVV10", "starting_structure": "a calculated one from the Alexandria database"}, "ground_state": {"method": "r²SCAN+rVV10", "program": "dft", "energy_above_hull_meV_per_atom": 10, "magnetic_order": "none"}, "notes_on_the_results": {"notes": ["By Löwdin's projections, Sn's valence shell holds 1.19 s and 1.96 p electrons, of which the p orbital along the axis of Vzz holds 0.68 electrons, and the two across it 0.64 each on average. These counts move charge from anions to cations, so they compare only between sites with like neighbours, and to about 0.03 electron. In our tests an imbalance of under 0.2 electron followed the gradient poorly. In a few test crystals an s electron was worth about +3.6 mm/s of shift, and a p electron −0.4."]}, "run_times": {"this_property": ["r²SCAN+rVV10 single point with electric field gradients (9 atoms, 5×5×5 k-mesh): 18 s on 4 vCPUs (Intel Xeon).", "r²SCAN+rVV10 single point (9 atoms, 5×5×5 k-mesh): 22 s on 4 vCPUs (Intel Xeon).", "Together these used 2.7 vCPU-minutes."]}}